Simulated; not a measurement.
{"material": "amorphous Ge₂₃In₉Sb₅Se₆₃", "family": "selector and phase-change alloys", "design": {"base": "Se", "second": "Sb", "second_percent": 5, "third": "Ge", "third_percent": 23, "fourth": "In", "fourth_percent": 9}, "nominal_atomic_percent": {"Ge": 23.0, "In": 9.0, "Sb": 5.0, "Se": 63.0}, "method": "A learned potential (a NEP) cooled 6 melts of about 100 atoms (starting temperature 1200 K) at 0.7 K/ps, under 0.3 GPa, and another, PET-MAD, annealed them. r²SCAN+rVV10 then relaxed each glass's atoms and volume at 0 K. The melts were cooled under a load, which was chosen to bring six trial glasses near their measured densities. So fast a quench leaves more disorder than a real glass has, and the composition may really crystallise or unmix. VASP then calculated the cells in r²SCAN+rVV10 at one k-point, without spin. A cell counts as relaxed if no force is over 0.15 eV/Å. A learned potential proposes how the ions follow a strain or a field, and directions in which it slides are pinned. That can leave one cell's modulus a fifth too high. The moduli are Voigt's averages, an upper bound. Neighbours are counted within 0.4 Å of the sum of their covalent radii but not across four-membered rings, and their means are over the atoms. The mean bond length averages each kind of bond's median. The formation energy is from the elements' crystals and molecules, whose runs had their own cutoff and k-meshes, with no correction. The electrons' responses are plain r²SCAN's. The spectrum is of independent electrons on a finer mesh, with the empty bands raised by HSE06's shift. Tauc's line is fitted where α is 100,000 to 400,000 per cm. The index is at 1550 nm, from that spectrum alone. The index leaves out the defects' absorption, below the Tauc gap or under 0.25 eV in r²SCAN. A nearly gapless cell's index can be a fifth from the others'.", "check_against_measurements": {"summary": "Against measurements on chalcogenide films and glasses, this method's mean error, and its root-mean-square error in a change, were: density 3% low and 4% (32 cases, and 1 with no value); Young's modulus 14% low and 20% (32 cases); index 7% high and 11% (18 cases); dielectric constant κ 4% high and 24% (8 cases, and 2 with no value); Tauc gap 22% low and 29% (27 cases). Over amorphous materials of all sorts, they were 1% high and 2% for 50 bond lengths, and 1% high and 13% for 53 coordination numbers. Between like materials the Tauc gap did no better than predicting no change. There were too few cases to judge dielectric constant κ. No formation energy or thermal conductivity was compared.", "properties": {"density": {"bar": "met", "least_change_taken_as_resolved": "10%"}, "Young's modulus": {"bar": "missed, with an error in a change of 20%, against a bar of 13% and 44% for predicting no change", "least_change_taken_as_resolved": "22%"}, "refractive index": {"bar": "missed, with an error in a change of 11%, against a bar of 3.5% and 22% for predicting no change", "least_change_taken_as_resolved": "13%"}, "mean bond length": {"bar": "missed, with an error in a change of 2.7% among films, against a bar of 2% and 22% for predicting no change", "least_change_taken_as_resolved": "4%"}, "mean coordination number": {"bar": "missed, with an error in a change of 13% (15% among films), against a bar of 10% and 69% for predicting no change", "least_change_taken_as_resolved": "17%"}}, "failed": {"Tauc gap, between like materials": "an error in a change of 29%, against a bar of 9% and 24% for predicting no change"}}, "remarks": ["Tauc's line is fitted to the cells' mean r²SCAN spectrum of independent electrons, raised by that much, where α is 100,000 to 400,000 cm⁻¹."], "density_g_per_cm3": {"mean": 4.674, "standard_error": 0.036, "cells": 6}, "youngs_modulus_gpa": {"mean": 21.157, "standard_error": 0.92, "cells": 6}, "refractive_index": {"mean": 2.682, "standard_error": 0.013, "cells": 4}, "static_dielectric_constant": {"mean": 12.661, "standard_error": 0.873, "cells": 4}, "tauc_gap_ev": {"mean": 1.535, "standard_error": 0.02, "cells": 4}, "mean_coordination": {"mean": 2.833, "standard_error": 0.013, "cells": 6}, "mean_bond_length_angstrom": {"mean": 2.493, "standard_error": 0.002, "cells": 6}, "formation_energy_ev_per_atom": {"mean": -0.277, "standard_error": 0.002, "cells": 6}, "reuss_lower_bound_on_youngs_modulus_gpa": 18.877, "neighbours": {"Ge": {"Se": {"number": 3.761, "median_distance_angstrom": 2.386}}, "In": {"Se": {"number": 4.315, "median_distance_angstrom": 2.673}}, "Sb": {"Ge": {"number": 0.033, "median_distance_angstrom": 2.707}, "Se": {"number": 3.1, "median_distance_angstrom": 2.637}}, "Se": {"Ge": {"number": 1.373, "median_distance_angstrom": 2.386}, "In": {"number": 0.616, "median_distance_angstrom": 2.673}, "Sb": {"number": 0.246, "median_distance_angstrom": 2.637}}}, "spectrum": {"note": "Near and below the gap it includes the defect states that so fast a quench leaves.", "photon_energy_ev": [0.5, 1.0, 1.5, 2.0, 2.5, 3.0, 3.5, 4.0, 4.5], "epsilon_2": [0.0, 0.001, 0.401, 1.411, 3.274, 5.341, 6.724, 7.652, 7.971]}, "notes_on_the_results": {"remarks": ["HSE06's highest filled and lowest empty levels at Γ, which may be a defect's, lie 1.62, 1.31, 1.40, 1.27 eV apart in the cells. It puts the six levels on each side of the gap 0.50 eV further apart, on average, than r²SCAN does.", "The cells' own indices are 2.694, 2.697, 2.644, 2.693, and those cells' mean density is 4.628 g/cm³."]}, "run_times": ["melt and quench on a learned NEP in LAMMPS, and an anneal on PET-MAD-S 1.6, 6 runs (100 atoms): 748 to 1,102 s each on 4 vCPUs (AMD EPYC, Intel Xeon).", "r²SCAN+rVV10 relaxation in VASP, 6 runs (100 atoms): 547 to 1,148 s each on 16 vCPUs (AMD EPYC, Intel Xeon).", "r²SCAN response to a field in VASP, 4 runs (100 atoms): 928 to 2,407 s each on 16 vCPUs (AMD EPYC, Intel Xeon).", "r²SCAN+rVV10 force constants in VASP, 4 runs (100 atoms): 477 to 868 s each on 16 vCPUs (AMD EPYC).", "r²SCAN+rVV10 elastic constants in VASP, 6 runs (100 atoms): 812 to 1,132 s each on 16 vCPUs (AMD EPYC, Intel Xeon).", "HSE06 levels in VASP, 4 runs (100 atoms): 239 to 327 s each on 16 vCPUs (AMD EPYC, Intel Xeon).", "r²SCAN optical spectrum in VASP, 4 runs (100 atoms): 612 to 1,001 s each on 16 vCPUs (AMD EPYC, Intel Xeon)."]}